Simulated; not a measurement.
{"formula": "CuAlSeS", "space_group": "I2_12_12_1", "property": "dielectric response", "method": {"name": "r²SCAN perturbation theory, at 0 K", "program": "dft"}, "notes": ["Our six compounds of Cu had electronic permittivities 15 to 38% too high.", "The indices and the reflectance, at normal incidence, hold well below the gap and above the vibrations, and the polarisability is by Clausius and Mossotti's relation. A single permittivity is a mean over directions, and the single index and the reflectance follow from the mean electronic permittivity. The principal indices are listed lowest first, and the birefringence is their spread.", "Tensors have x along a and y in the plane of a and b, and a Born tensor is that of the atom at its site's listed position, with a row for each direction of the field.", "The listed frequencies are harmonic, at Γ and transverse, with each degenerate set given once. Stability away from Γ wasn't calculated.", "The static permittivity is for a cell that keeps its shape, so it leaves out any part from a piezoelectric strain.", "The remaining notes are on the crystal's structure and ground state.", "r²SCAN puts Cu's and Ag's filled d levels too high, so such a compound's gap is typically 0.6 to 1.1 eV too narrow, and can close."], "caution": "Some of these results are doubtful; see the notes after them.", "values": {"static_permittivity": 8.43, "electronic_permittivity": 6.47, "ionic_permittivity": 1.96, "refractive_index": 2.54, "principal_refractive_indices": [2.537, 2.546, 2.547], "birefringence": 0.009, "reflectance_below_the_gap": 0.19, "electronic_polarisability_Å3_per_formula_unit": 12.3, "static_permittivity_tensor": [[8.27, 0, 0], [0, 8.36, 0], [0, 0, 8.64]], "electronic_permittivity_tensor": [[6.49, 0, 0], [0, 6.48, 0], [0, 0, 6.44]], "born_charges_e": [{"site": "Cu", "mean": 0.73, "tensor": [[0.68, 0.18, 0], [0.01, 0.77, 0], [0, 0, 0.73]]}, {"site": "Al", "mean": 2.62, "tensor": [[2.6, 0.03, 0], [-0.02, 2.57, 0], [0, 0, 2.7]]}, {"site": "Se", "mean": -1.59, "tensor": [[-1.64, 0, -0.53], [0, -1.47, 0], [-0.55, 0, -1.66]]}, {"site": "S", "mean": -1.76, "tensor": [[-1.64, 0, 0], [0, -1.88, -0.7], [0, -0.65, -1.77]]}], "infrared_active_frequencies_cm-1": [67, 78, 101, 117, 135, 175, 183, 187, 206, 265, 274, 275, 355, 370, 403, 415, 418], "permittivity_that_each_adds": [0.0, 0.0, 0.01, 0.01, 0.07, 0.02, 0.09, 0.09, 0.0, 0.06, 0.04, 0.17, 0.23, 0.14, 0.42, 0.27, 0.34], "other_optical_frequencies_cm-1": [99, 189, 282, 404], "highest_polar_longitudinal_frequency_cm-1": 454}, "structure": {"cell": {"a": 5.447, "b": 5.436, "c": 10.765}, "sites": [["Cu", "4c", 0, 0.25, 0.1395], ["Al", "4c", 0, 0.25, 0.6297], ["Se", "4b", 0.25, 0.4978, 0], ["S", "4a", 0.2614, 0, 0.25]], "relaxed_in": "r²SCAN", "starting_structure": "a calculated one from the Materials Project"}, "ground_state": {"method": "r²SCAN", "program": "dft", "energy_above_hull_meV_per_atom": 9, "magnetic_order": "none"}, "notes_on_the_results": {"notes": ["The k-mesh may be coarse for the vibrations. It wasn't refined further, since a small error in their forces would change the static permittivity by under 4%.", "Of the 1.96 that the ions add to the mean permittivity, 0.42 comes from the vibration at 403 cm⁻¹ (kinetic energy 54% S and 43% Al), 0.34 from that at 418 cm⁻¹ (51% Al and 49% S) and 0.27 from that at 415 cm⁻¹ (66% Al and 34% S). The lowest vibration that adds 0.1 or more is at 275 cm⁻¹ (85% S), and adds 0.17. The polar vibrations' mean frequency, weighted by what each adds and taken over inverse squares, is 318 cm⁻¹. That leaves out those under 175 cm⁻¹, which together add only 0.09.", "The lowest optical vibration's kinetic energy is 68% Cu and 18% Se, and the highest one's 51% Al and 49% S."], "on_the_method": {"known_error": "In our tests against measurements, in r²SCAN, electronic permittivities over 5, in transition metals' compounds, were typically 16% too high (12 crystals), and static ones under 20 in those compounds were 13% off (10, mostly measured at room temperature)."}}, "run_times": {"this_property": ["r²SCAN DFPT Γ-point phonons, permittivity and Born charges with their ground state (8 atoms, 96 k-points, further k-points of its own for the field's response): 32 s on 16 vCPUs (AMD EPYC)."]}}